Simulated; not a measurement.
{"property": "core-level binding energies and their shifts (XPS)", "surface": "AlN(10-10), with one OH on each top Al and one H on each top N", "species": "What this step leaves on the surface.", "step": "First ligand exchange, on AlN(10-10), with one OH on each top Al and one H on each top N: SiMe₃(NMe₂) binds at O–H and loses NMe₂ as HNMe₂", "equation": "O–H* + SiMe₃(NMe₂) → O–SiMe₃* + HNMe₂", "notation": "A star marks what is bound to the surface. Me is methyl and NMe₂ is dimethylamido.", "molecules": ["SiMe₃(NMe₂), (dimethylamino)trimethylsilane (DMATMS)", "HNMe₂, dimethylamine"], "structure_from": "r²SCAN+rVV10 in our DFT code relaxed it, after a search with a learned potential. In that functional the step's energy is -0.94 eV, where a negative one is downhill. That doesn't show that the step occurs, and the product may have lower forms.", "series": ["Core levels after a step on several surfaces: SiMe₃(NMe₂) binds at X–H and loses NMe₂ as HNMe₂, changing the surface"], "slab": "The slab was cut from the bulk crystal, with 4 bilayers and the same ending on its back. That and the lowest 2 bilayers are held. The best arrangements from annealing with the learned potential PET-MAD-S were at most 0.01 eV lower in DFT. Here its cell has 48 Al, 48 N, 12 O, 32 H, Si and 3 C in all, on 0.93 nm², which makes 1.08 of the added species per nm². The clean face is metastable, as a rearranged form of a slab of 132 atoms lies about 1.3 eV lower in r²SCAN+rVV10.", "definition": "A binding energy is the energy that takes one electron out of that atom's core shell, with the other electrons relaxed and the nuclei held, as in the main line of an X-ray photoelectron spectrum (XPS). It counts from the clean face's vacuum level, with the substrate's own lines held where they are on the clean face, as spectra are aligned in practice. A measured spectrum counts from the sample's Fermi level, and so lies several eV lower, so it's the distances between the lines here, the substrate's included, that compare with one. A shift is this line less the other, so that a positive one is a higher binding energy. Its initial-state part is the change in the depth of the shell's Kohn–Sham level without a hole, and its final-state part is the rest, which is negative where the hole is better screened. Satellites, multiplets and vibrations are left out.", "method": "Plane-wave PAW DFT in VASP 6.6.1, in r²SCAN, HSE06 and PBEsol, all on that one structure, with a cutoff of 450 eV, real-space projectors, Gaussian smearing of 0.05 eV, the Γ point, and the Coulomb kernel cut off across the vacuum. The PAW files are Al_GW, N_GW, O, H, Si_GW and C. Each energy is the difference of two self-consistent total energies, with and without the hole (ΔSCF). The hole is spherical and has no spin, and the rest of the core is frozen. The runs have no spin. The electron leaves the slab. Our own classical correction turns the thin slab, with a hole in every cell, into a thick solid with one hole. It treats the hole as a charge in a layered dielectric (after Komsa and Pasquarello, Phys. Rev. Lett. 110, 095505, 2013), whose permittivity is the slab's own answer to a field in r²SCAN. With a hole the bands' fillings are held, with few or no empty bands, so VASP's warnings of too few bands and of their order are expected. The energy is minimised until a step gains under 3 meV, or for at most 16 steps (twice, if those still gain over 30), in PBEsol from the ground state's orbitals, and then in each other functional from the last one's. That aims at the state which grows out of the ground state, though where the hole pulls an empty level down, electrons can drift into it. Charges are Bader's, from critic2, and count the hole's own. They're only a rough guide to a shift, since a hole makes its atom's basin swell, and the border between two atoms of one element moves easily. So a species' gain of Bader electrons overstates what the hole draws from the slab, most of all where its atom is bonded to the surface. A bond here is a distance within about 0.4 Å of the sum of two covalent radii. For H that is 0.3 Å, so a line's fragment may be named without an H that bridges to the surface.", "scale": "The calculation gives only differences, so each functional is made to match one measured line of each element, which no shift depends on: Si 2p3/2 at 107.1 eV in SiH4 gas (our estimate from the 107.3 eV that Ozaki et al., 2016 give for Si 2p, which we take for the doublet's centre); C 1s at 290.84 eV in CH4 gas (as given by Wang and Chong, 2025); O 1s at 539.9 eV in H2O gas (as given by Ozaki et al., 2016); Al 2p3/2 at 72.7 eV from the Fermi level in aluminium (as given by Preobrajenski et al., 2021), with HSE06 made to match r²SCAN on AlCl3 gas instead; N 1s at 405.52 eV in NH3 gas (as given by Jana and Herbert, 2023). ", "known_errors": "Our lab check was on OH, water and small molecules on oxides, half of them on TiO₂. r²SCAN missed 14 measured shifts between two lines of one element in one sample by 0.30 eV on average, or 11% of their mean size (HSE06 by 0.31 eV and PBEsol by 0.29 eV), and by 1.1 at most, and had the right sign in 14 of the 14 of 0.2 eV or more. It missed 4 distances between lines of unlike elements by 0.34 eV on average, or 0.16% (HSE06 by 0.26 eV and PBEsol by 0.53 eV), and by 0.5 at most. That met our own marks. It had no case like this one, with such a species on this sort of substrate, so these values' errors may be larger. The scale of Al is set in a metallic crystal, and carries over to other materials less well. On such scales r²SCAN's binding energies of gases were off from measurements by -0.1 to +0.1 eV for Sn, -1.2 to -0.3 eV for Ti, -1.1 to -0.3 eV for Cr, +0.3 to +0.4 eV for Fe and +0.2 to +0.9 eV for Co (at most 0.3%), and no other element was tested. A distance between such a line and another element's has that error too, and shifts between like compounds should be surer. On the molecules by which we chose the PAW files, r²SCAN's shifts differed on average from those of all-electron PySCF, whose whole core relaxes, by 0.18 eV for Si (7%; 6 molecules; 0.11 eV in the final-state part alone), 0.05 eV for C (1%; 10 molecules; 0.03 eV in the final-state part alone), 0.03 eV for O (2%; 8 molecules; 0.05 eV in the final-state part alone), 0.15 eV for Al (6%; 6 molecules; 0.09 eV in the final-state part alone) and 0.04 eV for N (1%; 8 molecules; 0.02 eV in the final-state part alone). In tests on a few insulators and semiconductors, a line moved by 0.03 eV on average and 0.16 at most with the holes twice as far apart, at the same coverage (21 holes, in PBEsol); by 0.03 eV on average and 0.10 at most with a thicker slab (9 holes, in PBEsol); by 0.01 eV on average and 0.08 at most with a finer k-mesh (15 holes, in PBEsol); by 0.03 eV on average and 0.13 at most with a cutoff of 600 eV and exact projectors (9 holes, in r²SCAN). Between our thin slabs of one compound, the distance of the substrate's own lines from each other varies by up to about 0.4 eV (0.7 in SrTiO₃). No shift of a surface species from a free molecule was checked against measurements, and such a one also has the error of the face's vacuum level. The lines are for this coverage, and include the field of the species in the other cells. In three PBEsol tests outside metals, a quarter of the coverage moved a line by 0.14 to 0.37 eV, or 14 to 27% of the species' change to the vacuum level. A line also depends on its structure: bonds 0.02 Å shorter moved one molecule's Hf 4f by 0.22 eV.", "substrate": {"about": "Its own lines are of a hole on one atom near the clean slab's middle, which is only 6 Å under its outermost atoms, moved by their initial-state shifts to the mean of that element's atoms there.", "binding_energy_eV": {"Al 2p3/2": {"r²SCAN": 78.35, "HSE06": 78.31, "PBEsol": 78.13}, "N 1s": {"r²SCAN": 401.78, "HSE06": 401.89, "PBEsol": 401.87}}, "electronic_permittivity_in_the_slab's_middle_in_r²SCAN": 4.1, "change_of_the_vacuum_level_from_the_clean_face's_in_r²SCAN_eV": -0.11}, "lines": [{"line": "Si 2p3/2", "atom": "Si1", "which_is": "Si in C3H9Si, bonded to 3 C, and to O of the surface", "atoms_like_it_with_itself": 1, "bond_lengths_ang": {"C": [1.86, 1.87, 1.88], "surface O": [1.64]}, "height_over_the_clean_face's_outermost_heavy_atom_ang": 1.6, "binding_energy_eV": {"r²SCAN": 105.47, "HSE06": 105.5, "PBEsol": 105.39}, "shifts": [{"from": "free SiMe3(NMe2)'s Si bonded to N and 3 C", "eV": {"r²SCAN": -0.39, "HSE06": -0.38, "PBEsol": -0.47}, "initial-state_part_in_r²SCAN_eV": 0.38, "final-state_part_in_r²SCAN_eV": -0.77}], "in_r²SCAN": {"bader_charge_without_and_with_the_hole_e": [2.91, 2.28], "species'_gain_of_bader_electrons_with_the_hole": 0.22, "correction_for_the_hole's_images_already_included_eV": 4.19}}, {"line": "C 1s", "atom": "C2", "which_is": "C in C3H9Si, bonded to 3 H and Si", "atoms_like_it_with_itself": 3, "bond_lengths_ang": {"H": [1.09, 1.09, 1.09], "Si": [1.87]}, "height_over_the_clean_face's_outermost_heavy_atom_ang": 1.9, "binding_energy_eV": {"r²SCAN": 288.79, "HSE06": 288.83, "PBEsol": 288.77}, "shifts": [{"from": "free SiMe3(NMe2)'s C bonded to 3 H and Si", "eV": {"r²SCAN": -0.88, "HSE06": -0.87, "PBEsol": -0.97}, "initial-state_part_in_r²SCAN_eV": 0.04, "final-state_part_in_r²SCAN_eV": -0.92}], "in_r²SCAN": {"bader_charge_without_and_with_the_hole_e": [-0.75, -1.41], "species'_gain_of_bader_electrons_with_the_hole": 0.08, "range_of_the_like_atoms'_initial-state_shifts_from_this_one_eV": [-0.05, 0.23], "correction_for_the_hole's_images_already_included_eV": 4.23}}, {"line": "O 1s", "atom": "O3", "which_is": "surface O bonded to Al, and to Si of the species", "atoms_like_it_with_itself": 1, "bond_lengths_ang": {"Al": [1.72], "species Si": [1.64]}, "height_over_the_clean_face's_outermost_heavy_atom_ang": 0.0, "binding_energy_eV": {"r²SCAN": 535.68, "HSE06": 535.61, "PBEsol": 535.68}, "in_r²SCAN": {"bader_charge_without_and_with_the_hole_e": [-1.64, -0.92], "correction_for_the_hole's_images_already_included_eV": 3.95}}], "agreement_of_the_functionals": {"shifts_whose_sign_they_agree_on": 2, "shifts_whose_sign_they_disagree_on": 0, "their_mean_span": "0.09 eV, or 15% of the shifts' mean size"}, "clean_face's_top_atoms'_binding_energies_in_r²SCAN_eV": ["O bonded to H and Al, 0.0 Å deep: 536.44"], "structure": {"about": "In Å, with z along the outward normal. The atoms with lines are numbered, and the rest of the species and the slab's nearest atoms follow.", "cell_ang": [[10.556, 0.0, 0.0], [-4.685, 8.773, 0.0], [0.0, 0.0, 27.0]], "atoms": ["Si1 0.00 0.00 0.00", "C2 0.12 1.84 0.30", "O3 -0.24 -0.30 -1.60", "C 1.51 -0.93 0.57", "H 2.39 -0.58 0.04", "H 1.68 -0.81 1.65", "H 1.40 -2.01 0.38", "H -0.81 2.34 0.00", "H 0.95 2.27 -0.26", "H 0.28 2.06 1.36", "C -1.48 -0.63 0.97", "H -1.33 -0.41 2.03", "H -1.62 -1.71 0.89", "H -2.42 -0.14 0.68", "Al -0.36 0.23 -3.22", "H -2.43 -1.46 -1.00", "H 0.92 -2.16 -2.37", "O 2.78 1.20 -1.63", "H -1.44 2.26 -2.39", "H -1.76 4.46 -1.12", "H 1.30 3.71 -2.39", "H 3.65 -0.66 -2.39", "H 3.55 1.61 -1.22", "O -2.49 4.07 -1.61", "O -3.02 -1.87 -1.64", "N -1.46 -1.00 -4.16", "N -1.24 1.90 -3.33", "N 1.28 0.46 -4.14", "N 1.10 -2.48 -3.33", "N 1.50 3.36 -3.33", "Al 2.41 1.70 -3.24", "Al -3.10 -1.24 -3.25", "Al -0.57 -2.65 -4.18", "O 0.20 5.49 -1.62"]}, "run_times": ["the ground state of a slab in VASP, in PBEsol and then r²SCAN and then HSE06, with its answer to a field (144 atoms): 735 s on 16 vCPUs (AMD EPYC).", "a core hole of a slab in VASP, in PBEsol and then r²SCAN and then HSE06, 3 runs (144 atoms): 379 to 490 s each on 16 vCPUs (AMD EPYC, Intel Xeon)."]}